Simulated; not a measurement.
{"step": "CF2O* → CF2* + O*", "face": "Ir(100)", "about": "Part of a network of reactions for the thermal atomic layer deposition of Ir on itself. The slab was cut from the crystal at rev-vdW-DF2's lattice (a = 3.859 Å), and is 7.7 Å thick, with its lowest 60% of atoms held. In rev-vdW-DF2 its surface energy is 22% above that of the lowest face that was tried, (111). In rev-vdW-DF2's tests of this slab with Cl, CO and an adatom, a finer k-mesh than the energies' moved an energy of adsorption by up to 0.009 eV (0.5%), a wider cell (where the site was the same) by 0.02 eV (0.9%), and more held layers by 0.06 eV (3.3%), where the percentages are of those energies' mean size. This face is as it was cut. A real clean Ir(100) takes on a denser, nearly hexagonal top layer, which many adsorbates undo, and which wasn't calculated.", "method": "Plane-wave PAW DFT in our DFT code. rev-vdW-DF2 made the structures and vibrations, from starts that learned potentials proposed, and r²SCAN+rVV10, optB88-vdW and RPBE are single points on those structures. optB88-vdW is close kin to rev-vdW-DF2, so their agreement shows little, and RPBE has no dispersion, so it binds large fragments too weakly. A star marks what is adsorbed. Each fragment is alone in its cell on a clean face, where a film that grows is crowded and rough. Energies are electronic, with no zero-point energy unless they say so. The slab is Ir80, with its lowest 48 atoms held, in a cell of 1.19 nm² by 22.5 Å, with a dipole correction. Its k-mesh is 2×2 shifted for structures and 3×3 shifted for energies, which are extrapolated from a Gaussian smearing of 0.2 eV. Each energy had a search for lower electronic states. rev-vdW-DF2's also tested for a magnet, and the other methods have spin only where it found one. Wavenumbers are with the slab held still, so by the reduced mass the stretch of a bond to one of its atoms is too low, by up to about half where that atom is much the lighter. Reactants and products are each at their lowest found, and apart, from runs that aren't among those timed here. Free molecules and solids were relaxed in rev-vdW-DF2 too, in cells and meshes of their own, and each method has one cutoff for them and the slab. Atoms count as bonded within 1.22 times the sum of their covalent radii plus 0.1 Å, and hollows of different stacking aren't told apart.", "search": "The learned potential PET-MAD began 18 scans and 40 guesses with the bonds half made, and refined the lowest, which it also tried at 24 other places. Another learned potential climbed from 32 copies of the lowest tops. DFT tried 1 of the lowest paths, and a lower one may exist. Moves between sites and conformers are taken to be faster than the step. One calculator jumped between all these structures, which is the likely cause of any warning on its trajectory's energy.", "known_errors": ["Against 15 barriers of small molecules on Ru, Rh, Ir and NiAl, derived from measurements (three are those of functionals that match molecular beams, one of them RPBE), the mean absolute error was 0.41 eV (46% of the mean size) in rev-vdW-DF2, 0.50 (55%) in r²SCAN+rVV10, 0.35 (39%) in optB88-vdW and 0.16 (18%) in RPBE. On average rev-vdW-DF2 put the 7 from the gas 0.56 eV (77%) too low, the 5 splittings on the surface 0.29 eV (31%) too low and the 3 recombinations 0.28 eV (22%) too high. In rev-vdW-DF2, 29 differences between them of over 0.2 eV (0.87 on average) were 58% off, and 86% had the right sign. So rev-vdW-DF2 missed our pass mark (0.2 eV and 25%, with differences under 50% off and 85% right in sign). RPBE met it. Trends between faces are barely tested. No measured case had a halogen, a precursor or a large ligand, or was on Mo or a silicide.", "A random 162 steps were searched again on PET-MAD alone, about three times as hard and from another seed. In rev-vdW-DF2 its top was over 0.1 eV lower (about 14% of a typical barrier) in 24, and that much higher in 11. Only 10 of the lower ones were converged saddles that lead to the products, and those were at most 0.5 eV lower.", "As a test of the program alone, VASP made r²SCAN+rVV10 single points on the same structures for 1099 steps of smaller fragments without spin. Its barriers differed from our DFT code's by a mean 0.004 eV (0.6% of their mean size), and by at most 0.03."], "outcome": "The top is a saddle that was converged on DFT's forces, with a negative curvature along its mode. DFT relaxations from its two sides gave the structures before and after it. Those could stop at 0.05 eV/Å, so either may be a shelf and no true minimum.", "top_above_the_reactants_eV": {"rev-vdW-DF2": 0.53, "r²SCAN+rVV10": 0.52, "optB88-vdW": 0.53, "RPBE": 0.65, "range": "0.13 eV, 23% of their mean size (0.01 eV without RPBE)"}, "top_above_the_free_molecule_eV": {"rev-vdW-DF2": -0.13, "r²SCAN+rVV10": -0.37, "optB88-vdW": -0.17, "RPBE": 0.78, "range": "1.15 eV, 317% of their mean size (0.24 eV without RPBE)", "signs": "differ, but only by RPBE's"}, "reaction_energy_eV": {"rev-vdW-DF2": -0.25, "r²SCAN+rVV10": -0.29, "optB88-vdW": -0.25, "RPBE": -0.16, "range": "0.13 eV, 55% of their mean size (0.04 eV without RPBE)", "signs": "agree"}, "rates": {"about": "By transition-state theory, at kT/h over the highest in free energy of the top and the two sides, with no tunnelling, diffusion or count of equivalent paths. Where two fragments meet, a constant is per site, and is to be multiplied by both coverages. The adsorbate's atoms vibrate harmonically on a rigid slab, with imaginary modes and those under 50 cm⁻¹ raised to that, which understates the entropy of what is loosely bound.", "°C": [200, 300, 400], "forward": {"rev-vdW-DF2_zero_point_change_to_the_top_eV": -0.04, "rev-vdW-DF2_prefactor_over_the_top_at_300_°C_per_s": "2.9e+12", "log10_rate_constant_per_s": {"rev-vdW-DF2": [7.2, 8.1, 8.8], "r²SCAN+rVV10": [7.3, 8.2, 8.9], "optB88-vdW": [7.2, 8.2, 8.8], "RPBE": [5.9, 7.1, 7.9], "range": [1.4, 1.1, 1.0], "range_without_RPBE": [0.1, 0.1, 0.1]}}, "backward": {"rev-vdW-DF2_zero_point_change_to_the_top_eV": 0.0, "rev-vdW-DF2_prefactor_over_the_top_at_300_°C_per_s": "4.0e+12", "log10_rate_constant_per_s": {"rev-vdW-DF2": [4.3, 5.7, 6.8], "r²SCAN+rVV10": [4.0, 5.5, 6.6], "optB88-vdW": [4.4, 5.8, 6.9], "RPBE": [4.0, 5.5, 6.5], "range": [0.4, 0.3, 0.4], "range_without_RPBE": [0.4, 0.3, 0.3]}}, "from_the_gas": {"about": "Of an ideal gas that is trapped at every collision, and then either leaves or takes this step, on 15 sites a nm².", "collisions_per_site_and_s_at_10_Pa": [9900.0, 9000.0, 8300.0], "log10_chance_per_collision": {"rev-vdW-DF2": [-3.2, -3.3, -3.4], "r²SCAN+rVV10": [-0.7, -1.2, -1.6], "optB88-vdW": [-2.8, -3.0, -3.1], "RPBE": [-12.8, -11.3, -10.2], "range": [12.1, 10.1, 8.6], "range_without_RPBE": [2.5, 2.1, 1.8]}}}, "in_rev-vdW-DF2": {"apart": {"CF2O*": "O to 1 Ir; C to 1 Ir", "CF2*": "C to 2 Ir", "O*": "O to 2 Ir"}, "along_the_path": {"before": {"eV_against_the_top_on_the_structures_mesh": -0.53, "parting_O1–C2_Å": 1.4, "bonded": "O to 2 Ir; C to 1 Ir"}, "top": {"eV_against_the_top_on_the_structures_mesh": 0.0, "parting_O1–C2_Å": 1.98, "bonded": "O to 2 Ir; C to 1 Ir"}, "after": {"eV_against_the_top_on_the_structures_mesh": -0.52, "parting_O1–C2_Å": 3.13, "bonded": "O to 2 Ir; C to 1 Ir"}}, "at_the_top": {"bonds_to_the_slab_Å": {"O1–Ir(s)": [2.0, 2.01], "C2–Ir(s)": [1.99]}, "own_bonds_Å": {"C2–F3": 1.32, "C2–F4": 1.33}, "bader_charge_e": -0.77, "bader_charges_e": {"O1": -0.76, "C2": 1.25, "F3": -0.63, "F4": -0.63}, "work_function_eV": {"clean": 5.81, "with_it": 5.83}, "d_band_centre_of_the_bonded_atoms_when_clean_eV": -2.02, "largest_move_of_a_slab_atom_Å": 0.13, "wavenumbers_cm-1": "402i 79 139 175 267 273 345 426 552 642 1070 1114", "structure_Å": "O1 0.00 0.00 1.46; C2 -1.77 -0.75 1.92; F3 -1.31 -1.64 2.79; F4 -2.23 0.28 2.62; Ir(s) 0.34 -1.38 0.07; Ir(s) 0.26 1.47 0.11; Ir(s) -2.45 -1.28 0.13"}}, "notes": ["In RPBE the reactant lies above the free molecule at this structure, so that method's rates here mean little.", "No barrier was sought between the gas and its adsorbed state."], "run_times": ["a search for a fragment's poses with the learned potential PET-MAD (84 atoms): 895 s on 16 vCPUs (Intel Xeon).", "a search for a step's saddles with the learned potential PET-MAD (84 atoms): 449 s on 16 vCPUs (Intel Xeon).", "rev-vdW-DF2 search for a saddle and its ends in our DFT code, with the learned potential PET-MAD choosing the steps (84 atoms): 402 s on 16 vCPUs (AMD EPYC).", "rev-vdW-DF2 relaxation of a slab in our DFT code (80 atoms): 58 s on 16 vCPUs (Intel Xeon).", "rev-vdW-DF2 single point on a slab in our DFT code, with a search for lower electronic states, 3 runs (80 to 84 atoms): 42 to 1,096 s each on 16 vCPUs (AMD EPYC, Intel Xeon).", "r²SCAN+rVV10 single point on a slab in our DFT code, with a search for lower electronic states, 2 runs (80 to 84 atoms): 184 to 261 s each on 16 vCPUs (AMD EPYC).", "optB88-vdW single point on a slab in our DFT code, with a search for lower electronic states, 2 runs (80 to 84 atoms): 71 to 99 s each on 16 vCPUs (AMD EPYC, Intel Xeon).", "RPBE single point on a slab in our DFT code, with a search for lower electronic states, 2 runs (80 to 84 atoms): 54 to 84 s each on 16 vCPUs (AMD EPYC, Intel Xeon).", "searches for saddles and their ends with a learned potential, and not DFT (84 atoms): 14 s on one shared H100.", "rev-vdW-DF2 force constants of an adsorbate by finite differences in our DFT code (84 atoms): 552 s on 16 vCPUs (Intel Xeon)."]}